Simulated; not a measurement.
{"formula": "EuB5O7F3", "space_group": "Cmc2_1", "property": "band gap and magnetic moments under pressure", "method": {"name": "r²SCAN, from cells of slightly less and more volume with the shape and atoms relaxed, at 0 K", "program": "dft", "known_error": "In our tests of r²SCAN on nine mostly stiff crystals without moments, the gap's dE/d ln V was on average 1.0 eV from the measured one and its dE/dP 7 meV per GPa, though a soft crystal's error per GPa can be many times that, and those tests say nothing of a magnet's slopes."}, "notes": ["The remaining notes are on the crystal's structure and ground state.", "r²SCAN can make the volume of a compound of divalent Eu 5% too small.", "r²SCAN puts europium's filled 4f states too high, so the real gap may be much wider than r²SCAN's.", "r²SCAN can choose the wrong magnetic order, or give one to a crystal that really has none."], "caution": "Some of these results are doubtful; see the notes after them.", "values": {"gap_slope_with_pressure_meV_per_GPa": null, "gap_slope_with_log_volume_eV": null, "least_direct_gap_slope_with_log_volume_eV": null, "log_moment_slope_with_log_volume": 0.0, "hydrostatic_bulk_modulus_GPa": 33.4}, "structure": {"cell": {"a": 10.015, "b": 8.674, "c": 8.081}, "sites": [["Eu", "4a", 0, 0.2409, 0], ["B", "4a", 0, 0.1748, 0.3857], ["B", "8b", 0.135, 0.3573, 0.58], ["B", "8b", 0.2337, 0.2345, 0.3269], ["O", "4a", 0, 0.3104, 0.5041], ["O", "8b", 0.1146, 0.1753, 0.2783], ["O", "8b", 0.1497, 0.2875, 0.7417], ["O", "8b", 0.2429, 0.3163, 0.4706], ["F", "4a", 0, 0.0407, 0.4865], ["F", "8b", 0.132, 0.4796, 0.0959]], "relaxed_in": "r²SCAN", "starting_structure": "a guess, made by putting other elements into another crystal's structure, and relaxing or resizing it with learned potentials"}, "ground_state": {"method": "r²SCAN", "program": "dft", "energy_above_hull_meV_per_atom": 0, "band_gap_eV": 1.65, "magnetic_order": "ferromagnetic", "kind_of_order_is_decided_in_this_method": false}, "notes_on_the_results": {"notes": ["With 2% less and more volume (steps of 0.02 in ln V), and the shape and atoms relaxed, in the same magnetic order, the pressure changes by +0.67 and −0.67 GPa, which is a bulk modulus of 33.4 GPa. Each 1% of volume changes a by 0.13%, b by 0.36% and c by 0.51%.", "The r²SCAN gap changes by +74 meV when squeezed and by −66 meV when stretched. Those make no single slope. The squeezed side alone gives a dE/d ln V of −3.69 eV and the stretched side −3.28, and neither counts as a result.", "The least direct gap changes by +74 meV when squeezed and by −66 meV when stretched. Those make no single slope. The squeezed side alone gives a dE/d ln V of −3.72 eV and the stretched side −3.30, and neither counts as a result.", "The integral of the spin density's size, which is 0.44 μB per atom, changes by +0.01% when squeezed and by −0.01% when stretched, so d ln m/d ln V is 0.00. The net moment doesn't change.", "The remaining notes are on the crystal's structure and ground state.", "The magnetic order is undecided, since the lowest states are too close to rank with confidence.", "The gap depends on the order: in r²SCAN and on the same k-points, another state, with opposed spins and no net moment, has a gap that is 0.06 eV wider."]}, "run_times": {"this_property": ["r²SCAN relaxation in a fixed cell, 8 runs (32 atoms, 128 k-points, spin-polarised): from 51 s (4 steps) to 5.5 min (6 steps) on 16 vCPUs, summing to 18 min.", "r²SCAN single point with band energies, 3 runs (32 atoms, 128 k-points, bands at 37 k-points, spin-polarised): 32 to 54 s each on 16 vCPUs, summing to 2.0 min.", "Together these used 5.3 vCPU-hours."]}}